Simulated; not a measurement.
{"formula": "Bi4V2O11", "space_group": "P2_1/c", "property": "electric field gradients and quadrupole couplings", "method": {"name": "r²SCAN", "program": "dft", "known_error": "In our tests on 74 crystals, 83 quadrupole couplings of various elements lay typically 10% from the measured ones, and within 25% four times in five, though small ones can be far off."}, "notes": ["The gradients are for atoms at rest. Vzz is the tensor's principal value of largest size. A coupling is the size of eQVzz/h, for the isotope's tabulated quadrupole moment Q (Stone, IAEA, INDC(NDS)-0833, 2021, and for Bi arXiv:2503.19488). A site's number counts its element's sites in the structure's order. The gradients are calculated with harder PAW data than usual, which can change the gradients at elements other than Bi by about a tenth.", "Spin–orbit coupling is left out, which can move the gradients at and beside Bi. In our tests it moved some heavy elements' by next to nothing, and Bi's in Bi₂Se₃ by over half."], "caution": "Some of these results are doubtful; see the notes after them.", "structure": {"cell": {"a": 8.013, "b": 11.344, "c": 5.701, "beta": 108.53}, "sites": [["Bi", "4e", 0.3385, 0.1267, 0.4814], ["Bi", "4e", 0.339, 0.6256, 0.3877], ["V", "4e", 0.0184, 0.6139, 0.7243], ["O", "2a", 0, 0, 0], ["O", "4e", 0.1136, 0.7256, 0.629], ["O", "4e", 0.1632, 0.5551, 0.9838], ["O", "4e", 0.1884, 0.1523, 0.774], ["O", "4e", 0.4924, 0.7465, 0.241], ["O", "4e", 0.4946, 0.5059, 0.7468]], "relaxed_in": "r²SCAN", "starting_structure": "a calculated one from the Materials Project"}, "values": {"sites": {"Bi1": {"Vzz_1e21_V_per_m2": -47.2, "asymmetry": 0.44, "Vzz_axis": "at 25° to its shortest bond (to O)", "isotope": "209Bi", "quadrupole_coupling_size_MHz": 482, "highest_NQR_line_MHz": 79.0}, "Bi2": {"Vzz_1e21_V_per_m2": -35.8, "asymmetry": 0.5, "Vzz_axis": "at 19° to its shortest bond (to O)", "isotope": "209Bi", "quadrupole_coupling_size_MHz": 365, "highest_NQR_line_MHz": 59.6}, "V": {"Vzz_1e21_V_per_m2": 6.02, "asymmetry": 0.63, "isotope": "51V", "quadrupole_coupling_size_MHz": 7.57, "highest_NQR_line_MHz": 1.55}, "O1": {"Vzz_1e21_V_per_m2": 4.53, "asymmetry": 0.11, "isotope": "17O", "quadrupole_coupling_size_MHz": 2.81, "highest_NQR_line_MHz": 0.84}, "O2": {"Vzz_1e21_V_per_m2": -2.39, "asymmetry": 0.27, "isotope": "17O", "quadrupole_coupling_size_MHz": 1.48, "highest_NQR_line_MHz": 0.438}, "O3": {"Vzz_1e21_V_per_m2": -3.64, "asymmetry": 0.16, "isotope": "17O", "quadrupole_coupling_size_MHz": 2.25, "highest_NQR_line_MHz": 0.672}, "O4": {"Vzz_1e21_V_per_m2": 2.58, "asymmetry": 0.94, "isotope": "17O", "quadrupole_coupling_size_MHz": 1.6, "highest_NQR_line_MHz": 0.427}, "O5": {"Vzz_1e21_V_per_m2": -4.54, "asymmetry": 0.74, "isotope": "17O", "quadrupole_coupling_size_MHz": 2.81, "highest_NQR_line_MHz": 0.775}, "O6": {"Vzz_1e21_V_per_m2": 3.79, "asymmetry": 0.32, "isotope": "17O", "quadrupole_coupling_size_MHz": 2.35, "highest_NQR_line_MHz": 0.69}}}, "ground_state": {"method": "r²SCAN", "program": "dft", "energy_above_hull_meV_per_atom": 6, "magnetic_order": "none"}, "notes_on_the_results": {"notes": ["By Löwdin's projections, Bi1's p orbital along the axis of Vzz holds 0.61 electrons, and the two across it 0.50 each on average; Bi2's p orbital along the axis of Vzz holds 0.57 electrons, and the two across it 0.50 each on average. These counts move charge from anions to cations, so they compare only between sites with like neighbours, and to about 0.03 electron. In our tests an imbalance of under 0.2 electron followed the gradient poorly.", "Where the asymmetry is near 1, Vzz's sign and axis say little.", "The remaining notes are on the crystal's structure and ground state.", "The crystal's relaxation began in space group P2_1 with 34 atoms in the primitive cell, and ended within 0.03 Å of the higher symmetry of space group P2_1/c.", "Such an estimate is often off by about 10 meV per atom. The estimate rests on a structure that a learned potential relaxed, and DFT didn't.", "Without spin–orbit coupling, a wide gap in r²SCAN of an oxide of Bi is typically within about 10% of the measured edge of absorption."]}, "run_times": {"this_property": ["r²SCAN single point with electric field gradients (34 atoms, 90 k-points, 800 eV cutoff): 94 s on 16 vCPUs (AMD EPYC).", "r²SCAN single point (34 atoms, 90 k-points): 76 s on 16 vCPUs (AMD EPYC).", "Together these used 45 vCPU-minutes."]}}